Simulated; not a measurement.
{"series": "Loss of F from TiF2Z2 as a radical, in the gas", "what_changes": "the ligand Z, which stays", "about": "These values are gathered from the members' own records, and the series may have further members that aren't given here. A pair of members is compared in the methods that have both. The methods disagree on it if two put it in opposite orders, each by more than any stated margin, and it's otherwise too close to tell if one is within that margin. Signs are counted likewise. A percentage is null where the mean size is within the margin. Agreement between methods doesn't show that they're right.", "quantities": [{"quantity": "the reaction's enthalpy at 298 K, in kJ/mol", "methods_and_checks": ["Single points, in Gaussian bases, on PBE0-D3(BJ) structures, with shared vibrational and spin–orbit terms. CCSD(T) is in a triple-zeta basis, with MP2's correction to quadruple zeta. A member may never have been made. The check that follows covers only the members that are marked as within it. On 30 measured transition metals' bond enthalpies (nearly all to F, Cl or methyl, and none of them to Zr or Hf), ωB97M-V is off by a mean of 18 kJ/mol (4.8%), and passes the marks that were set beforehand."], "members": [{"member": "TiCp2F2 (Z = Cp)", "note": "It's within the check.", "ωB97M-V": 439.7, "PBE0-D3(BJ)": 440.2, "r²SCAN-D4": 482.3, "ωB97M(2)": 462.8, "CCSD(T)": 464.2}, {"member": "TiF2Cl2 (Z = Cl)", "note": "It's within the check.", "ωB97M-V": 517.3, "PBE0-D3(BJ)": 522.1, "r²SCAN-D4": 565.6, "ωB97M(2)": 534.2, "CCSD(T)": 533.6}, {"member": "TiF2(OH)2 (Z = OH, hydroxo)", "note": "It's within the check.", "ωB97M-V": 545.2, "PBE0-D3(BJ)": 547.1, "r²SCAN-D4": 585.1, "ωB97M(2)": 554.7, "CCSD(T)": 555.4}], "agreement": {"margin": 4.0, "all methods": {"on_each_member's_sign": {"agree": 3, "disagree": 0}, "on_each_pair's_order": {"agree": 3, "disagree": 0}}, "PBE0-D3(BJ) against ωB97M-V": {"on_each_member's_sign": {"agree": 3, "disagree": 0}, "on_each_pair's_order": {"agree": 3, "disagree": 0}, "mean_difference": 2.4, "mean_absolute_difference_as_percent_of_the_mean_size": 0.5, "mean_absolute_difference_in_changes_between_members_as_percent_of_their_mean_size": 4.1}, "r²SCAN-D4 against ωB97M-V": {"on_each_member's_sign": {"agree": 3, "disagree": 0}, "on_each_pair's_order": {"agree": 3, "disagree": 0}, "mean_difference": 43.6, "mean_absolute_difference_as_percent_of_the_mean_size": 8.7, "mean_absolute_difference_in_changes_between_members_as_percent_of_their_mean_size": 8.0}, "ωB97M(2) against ωB97M-V": {"on_each_member's_sign": {"agree": 3, "disagree": 0}, "on_each_pair's_order": {"agree": 3, "disagree": 0}, "mean_difference": 16.5, "mean_absolute_difference_as_percent_of_the_mean_size": 3.3, "mean_absolute_difference_in_changes_between_members_as_percent_of_their_mean_size": 12.9}, "CCSD(T) against ωB97M-V": {"on_each_member's_sign": {"agree": 3, "disagree": 0}, "on_each_pair's_order": {"agree": 3, "disagree": 0}, "mean_difference": 17.0, "mean_absolute_difference_as_percent_of_the_mean_size": 3.4, "mean_absolute_difference_in_changes_between_members_as_percent_of_their_mean_size": 13.6}}}, {"quantity": "the length of the bond that breaks, in Å", "methods_and_checks": ["Relaxed in PBE0-D3(BJ), in the DFT code. On 33 measured gas-phase bond lengths, PBE0-D3(BJ) is off by a mean of 0.009 Å (0.5%), and passes the marks that were set beforehand."], "members": [{"member": "TiCp2F2 (Z = Cp)", "PBE0-D3(BJ)": 1.818}, {"member": "TiF2Cl2 (Z = Cl)", "PBE0-D3(BJ)": 1.734}, {"member": "TiF2(OH)2 (Z = OH, hydroxo)", "PBE0-D3(BJ)": 1.761}]}]}